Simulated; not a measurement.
{"title": "the first reaction of H• near the Si–Si dimer bond of (*Ge)(*Si)(*SiH)SiH, on Si(100)-(2×1), with one H on each dimer atom", "sort": "an etchant's first reaction at a bond", "process": "chemical etching, by neutral molecules or atoms in a vacuum, with no ions, light or solvent", "equation": "the surface + H(g) → H (on the site's own Si49), with the surface's Ge48–Si49 parted", "notation": "A star marks an atom that is bound to the rest of the solid, a dot a dangling bond, and (g) one molecule or atom in the gas.", "surface": "Si(100)-(2×1), with one H on each dimer atom. Ge took the place of one of the Si atoms that bind the reacting atom to the solid.", "molecules": ["H, hydrogen atom"], "method": {"slab": "The slab was cut from the bulk crystal, with 7 atomic layers and an H-capped back. The lowest 2 layers and their H are held. For this record DFT relaxed all but the 32 held atoms of the slab's 80 (GeSi₅₅H₂₄), in a periodic cell of 10.87 by 10.87 Å at 90° (1.18 nm²) that is 25 Å high.", "dft": "Plane-wave PAW DFT, with a cutoff of 510 eV (around which the plane waves fade out), a 2×2 mesh of k-points shifted from Γ by 0.5 and 0.5 of a step, Gaussian smearing of 0.01 eV and a dipole correction. Each gas is one molecule in a box, at the same cutoff. Structures were converged on r²SCAN+rVV10's own forces, to 0.03 eV/Å unless a doubt says otherwise, by our optimiser, in which a learned potential only chooses the next point. Each energy is then a single point with a search for lower electronic states, magnetic ones included. The values in HSE06-D3(BJ), rev-vdW-DF2 and RPBE are such single points on r²SCAN+rVV10's structures, and not those methods' own minima or saddles. RPBE has no dispersion term, so can put a state that dispersion binds, as it does a large adsorbed molecule, far too high.", "search": "Paths were searched with the potential PET-MAD (PET-MAD-S 1.6, learned from r²SCAN without spin), with D3(BJ) added. From 2 choices of reacting atoms it relaxed 80 poses with the bonds half made, tried to climb from 9 of them to saddles, and drove the bonds from 26 other starts, and found 3 paths, repeats included. The choices were of these sorts: at the reacting atom; at its neighbour. One of the lowest paths was then tried in DFT. A lower path, or another reaction altogether, may exist. Any barrier between the gas and the path's start wasn't searched for in DFT. Beside those counts, a second search from 29 new starts, with another learned potential, offered DFT no further path. Paths that begin after some other reaction were refused.", "clusters": "A value “on a cluster” is the slab's in HSE06-D3(BJ), plus the named method's less HSE06-D3(BJ)'s on H17GeSi8, which is cut from each structure around the reacting atoms, with H on its 12 cut bonds. A gas is its own cluster. Those runs are the DFT code's, all-electron and scalar-relativistic, with the functionals in x2c-TZVPPall with added diffuse functions, and with no counterpoise correction. CCSD(T) is on restricted Hartree–Fock orbitals, with a frozen core and frozen natural orbitals, in x2c-TZVPPall, and MP2 adds the step to x2c-QZVPPall with diffuse functions, without extrapolating. Whatever the cluster leaves out, such as most of a molecule's binding by dispersion, stays the hybrid's. As a test of the cut, the change from r²SCAN+rVV10 to HSE06-D3(BJ) in the reaction energy differs by 0.00 eV between cluster and slab, or 0% of that value.", "zero_point_terms": "They are harmonic, from the vibrations of 7 atoms at and around the reacting bonds, with all the others held.", "warnings": "The optimiser's points go through the program's interface for dynamics, which can warn of a trajectory's energy whenever the search jumps to an unrelated structure. A real change of electronic state at a given structure shows against its single point, and is then listed as a doubt."}, "known_errors": ["For five abstractions of H from silanes and germane by H or Br atoms in the gas, whose measured activation energies are 0.03 to 0.22 eV, r²SCAN+rVV10 and HSE06-D3(BJ) gave no barrier, and CCSD(T) on r²SCAN+rVV10's paths was 67% too low, so all missed our mark. The highest step of one atom's removal didn't predict the measured activation energies of eight whole etches of Si and SiO₂, and missed our mark. Three of those, all by halogens or their atoms, had a stage for which no path to a stable product was found, and the other five were off by 0.8 eV on average (about 80%).", "In a random 44 steps with a whole barrier, a harder search from another seed moved that by a mean 0.04 eV (3%), and lowered no highest saddle by over 0.05 eV, but in two it found only a barrier 0.3 or 0.5 eV (5 or 48%) higher. Of eight with a partial or stray path, it lowered one by 1.05 eV (75% of those barriers' mean). Of 11 with no barrier, it gave a saddle in one. ", "Energies are electronic ones, extrapolated to no smearing, with no zero-point, thermal or entropy terms and no spin–orbit coupling. They hold for this slab and coverage, and the slab's size wasn't varied for this case.", "Only this bond was searched, so the etchant may react more easily at another. "], "doubts": ["Semilocal DFT spreads an unpaired electron too widely, which usually lowers a radical's barriers, and can remove them.", "This is the flat monohydride, whereas a wafer that was last cleaned in HF is rougher and richer in H.", "Some of these results are doubtful; see the notes after them."], "reacting_bonds": {"mechanism_searched": "A search for the cleavage of just this bond found no path from the whole etchant and surface. So this one asked only for the radical's binding to either of its atoms, and the equation tells what followed. A further try then did find a path for that cleavage, which has a record of its own.", "how_the_search_began": "at the reacting atom", "bonds_to_form": ["Si49–H81"]}, "outcome": "No barrier was found along this path. DFT followed it downhill to the reacted state. It starts 0.07 eV below the reactants apart, with the gas's nearest atom 2.4 Å from one of the surface's.", "values": [{"quantity": "barrier from the path's start to its end", "definition": "No saddle was found, in r²SCAN+rVV10. The other methods didn't test that.", "eV": {"r²SCAN+rVV10": 0.0}}, {"quantity": "reaction energy", "definition": "The energy of the path's end less that of the reactants apart. It's negative where the step releases energy. The product is the minimum in which this path ends, and may not be the lowest.", "eV": {"r²SCAN+rVV10": -1.13, "CCSD(T) on a cluster": -1.04, "HSE06-D3(BJ)": -1.04, "rev-vdW-DF2": -1.24, "RPBE": -1.03, "ωB97M-V on a cluster": -1.14}, "agreement": "The slab's 3 methods with dispersion agree on the sign, and span 0.20 eV, or 18% of r²SCAN+rVV10's value. RPBE, without dispersion, has the same sign as r²SCAN+rVV10.", "zero_point_term_to_add_eV": {"r²SCAN+rVV10": 0.2}}], "states": {"about": "All of these are r²SCAN+rVV10's, unless a key names another method. An atom's number is its place in the cell, and a bonded neighbour is any atom within about 1.3 times the sum of the covalent radii, which at a saddle can be a mere contact. Energies count from the surface before the step, with any arriving gas far away. Stiff vibrations are the harmonic ones above 1300 cm⁻¹, of the atoms around the reacting bonds alone. Bader's charges are left out where their basins were doubtful, and on a slab with covalent bonds between like atoms, where their signs can mislead. Löwdin's are on another scale, and are too positive by the electrons that their orbitals miss, as their mean shows. Atoms' moments are Hirshfeld's. A slab's gap and edges are those of the whole thin slab at its k-points, surface states and underside included, so they aren't the material's own. Those points omit Γ, so they can overstate even the slab's gap, and serve only to compare states. The dipole is the whole cell's, and is positive where its positive end is on top.", "in_order": [{"state": "the surface before the step", "is": "a minimum", "stiff_vibrations_per_cm": [2155, 2162], "bonded_neighbours_Å": {"Si49": "H73 1.49, Si41 2.35, Si52 2.41, Ge48 2.39"}, "loewdin_charges_e": {"Si49": 0.18, "mean of all atoms": 0.04}, "gap_eV": {"r²SCAN+rVV10": 1.68, "HSE06-D3(BJ)": 2.11}, "band_edges_from_the_vacuum_eV": {"r²SCAN+rVV10": {"highest_filled": -5.23, "lowest_empty": -3.54}, "HSE06-D3(BJ)": {"highest_filled": -5.47, "lowest_empty": -3.36}}, "dipole_e_Å": 0.04}, {"state": "the arriving gas", "is": "an atom of H", "bonded_neighbours_Å": {"H81": "none"}, "loewdin_charges_e": {"H81": 0.0, "mean of all atoms": 0.0}, "moments_muB": {"molecule": 1.0, "H81": 1.0}}, {"state": "the path's start", "is": "no minimum, but the point from which DFT's free relaxation began, as the potential's search placed it", "energy_eV": -0.07, "lengths_Å": {"Si49–H81": 3.35}}, {"state": "the path's end", "is": "a minimum", "energy_eV": -1.13, "lengths_Å": {"Si49–H81": 1.5}, "stiff_vibrations_per_cm": [2107, 2150, 2180], "bonded_neighbours_Å": {"Si49": "H73 1.49, H81 1.50, Si52 2.39, Si41 2.39", "H81": "Si49 1.50"}, "loewdin_charges_e": {"Si49": 0.26, "H81": -0.07, "mean of all atoms": 0.04}, "moments_muB": {"cell": 1.0, "Ge48": 0.46}, "gap_eV": {"r²SCAN+rVV10": 0.74, "HSE06-D3(BJ)": 1.08}, "dipole_e_Å": 0.01, "other_bonds_since_the_reactants": "Ge48–Si49 parted"}]}, "structures": {"about": "Positions in Å of the reacting groups and the atoms that hold them, with the vacuum along +z. The minima and saddles are r²SCAN+rVV10's. The slab is periodic in its plane, so two bonded atoms may be printed a cell apart.", "the path's start": "Si41 4.16 6.72 13.73; Ge48 1.42 4.01 13.75; Si49 3.26 4.94 14.97; Si52 4.94 3.22 14.95; H73 2.89 5.32 16.37; H81 4.61 5.72 17.93", "the path's end": "Si41 4.16 6.67 13.80; Ge48 1.34 3.99 13.65; Si49 3.81 5.08 15.55; Si52 5.07 3.13 15.01; H73 2.46 4.87 16.14; H81 4.62 5.64 16.68"}, "notes_on_the_results": {"doubts": ["By the path's end, Ge48–Si49 parted too. The search didn't ask for that, and the energies include it."]}, "run_times": ["r²SCAN+rVV10 relaxation, with the learned potential PET-MAD choosing the steps, 8 runs (80 to 81 atoms): 42 to 460 s each on 16 vCPUs (AMD EPYC, Intel Xeon).", "r²SCAN+rVV10 single point, with a search for lower electronic states, 12 runs (80 to 81 atoms): 63 to 292 s each on 16 vCPUs (AMD EPYC, Intel Xeon).", "search for the step's paths with the learned potential PET-MAD and D3(BJ), 2 runs (81 atoms): 1,038 to 1,855 s each on 16 vCPUs (AMD EPYC).", "starts for a second search with the learned potential PET-MAD and D3(BJ), 2 runs (81 atoms): 169 to 195 s each on 8 vCPUs (AMD EPYC).", "searches for saddles and their ends with a learned potential, and not DFT, 2 runs (81 atoms): 18 to 35 s each on one shared H100.", "r²SCAN+rVV10 relaxation of a molecule in the DFT code, with the learned potential PET-MAD choosing the steps (1 atoms): 36 s on 8 vCPUs (AMD EPYC).", "r²SCAN+rVV10 single point of a molecule in the DFT code, with a search for lower electronic states (1 atoms): 39 s on 8 vCPUs (AMD EPYC).", "r²SCAN+rVV10 search for saddles and their ends in the DFT code, with the learned potential PET-MAD choosing the steps, 2 runs (81 atoms): 344 to 1,968 s each on 16 vCPUs (AMD EPYC).", "search for the lowest product with the learned potential PET-MAD and D3(BJ) (81 atoms): 250 s on 16 vCPUs (AMD EPYC).", "rev-vdW-DF2 single point of a molecule in the DFT code, with a search for lower electronic states (1 atoms): 11 s on 8 vCPUs (AMD EPYC).", "RPBE single point of a molecule in the DFT code, with a search for lower electronic states (1 atoms): 8 s on 8 vCPUs (AMD EPYC).", "HSE06-D3(BJ) single point of a molecule in the DFT code, with a search for lower electronic states (1 atoms): 8 s on 8 vCPUs (AMD EPYC).", "ωB97M-V single point of a molecule in the DFT code, with a search for lower electronic states (1 atoms): 20 s on 8 vCPUs (AMD EPYC).", "rev-vdW-DF2 single point, with a search for lower electronic states, 4 runs (80 to 81 atoms): 45 to 118 s each on 16 vCPUs (AMD EPYC, Intel Xeon).", "RPBE single point, with a search for lower electronic states, 4 runs (80 to 81 atoms): 37 to 106 s each on 16 vCPUs (AMD EPYC, Intel Xeon).", "HSE06-D3(BJ) single point, with a search for lower electronic states, 3 runs (80 to 81 atoms): 14 to 27 s each on one H200.", "ωB97M-V single point, with a search for lower electronic states, 2 runs (80 to 81 atoms): 28 to 32 s each on one H200.", "r²SCAN+rVV10 force constants by finite differences in the DFT code, 5 runs (80 to 81 atoms): 180 to 1,031 s each on 16 vCPUs (AMD EPYC, Intel Xeon).", "r²SCAN+rVV10 force constants by finite differences in the DFT code (1 atoms): 29 s on 8 vCPUs (AMD EPYC).", "single points of a molecule or a capped cluster in HSE06-D3(BJ), ωB97M-V, r²SCAN+rVV10, in a triple-zeta basis, in the DFT code, 5 runs (1 to 26 atoms): 4 to 109 s each on 8 vCPUs (AMD EPYC, Intel Xeon).", "CCSD(T) of a molecule or a capped cluster in a triple-zeta basis, with MP2 in a quadruple-zeta one, in the DFT code, 4 runs (23 to 26 atoms): 106 to 493 s each on 32 vCPUs (AMD EPYC, Intel Xeon).", "CCSD(T) of a molecule or a capped cluster in a triple-zeta basis, with MP2 in a quadruple-zeta one, in the DFT code (1 atoms): 3 s on 8 vCPUs (AMD EPYC).", "search for open lines to the bond with the learned potential PET-MAD and D3(BJ) (81 atoms): 328 s on 16 vCPUs (AMD EPYC).", "r²SCAN+rVV10 search for a direct attack in the DFT code, with the learned potential PET-MAD choosing the steps, 5 runs (81 atoms): 527 to 1,090 s each on 16 vCPUs (Intel Xeon).", "first guesses at the step's saddles with the learned potential PET-MAD and D3(BJ) (81 atoms): 210 s on 16 vCPUs (AMD EPYC).", "relaxations with a learned potential, and not DFT (81 atoms): 12 s on one shared H100.", "checks of the proposed structures with the learned potential PET-MAD and D3(BJ) (81 atoms): 18 s on 8 vCPUs (AMD EPYC).", "search for an intact product with the learned potential PET-MAD and D3(BJ) (81 atoms): 333 s on 16 vCPUs (AMD EPYC).", "HSE06-D3(BJ) single point, with a search for lower electronic states (81 atoms): 328 s on 16 vCPUs (Intel Xeon).", "ωB97M-V single point, with a search for lower electronic states (81 atoms): 2,381 s on 16 vCPUs (Intel Xeon)."]}